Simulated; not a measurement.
{"formula": "Ba2SrSbO6", "space_group": "R-3", "property": "orbital make-up of the electronic states", "method": {"name": "r²SCAN, with Löwdin's projections of the states", "program": "our DFT code", "known_error": "In our tests on 61 crystals, our DFT code and VASP agreed within 0.05 eV on a centre and 1 point on a share nine times in ten, but another choice of orbitals often changes a share by 10 to 60% of itself, and typically moves a centre by 0.1 eV, or by 0.3 for an early metal's d and 0.7 for a metal's p."}, "notes": ["Our DFT code projects the states on free atoms' orbitals, made orthogonal by Löwdin's method, and our own script averages over energy, so counts and shares are approximate.", "A shell's centre is the mean energy of the middle 80% of its filled states, over all its element's atoms, and its marks are the means around their 10% and 90% points. Its count includes its share of the bonds, so a formally empty shell has one too.", "What a shell has below the lowest energy that is counted, as in the 2s bands of N, O and F, is left out, so its count can be short.", "Energies are from the Fermi level, and states are counted down to −12 eV, or −17 for Ba 5p and Sb 5s. A shell may have gaps between its marks, so its centre is a mean and needn't be a level. Weight in a distant band can pull a mark far out, and the centre too.", "Densities of states are of both spins, and are converged to about 5%, except beside narrow peaks and in dips. Those at the Fermi level are averaged over about 0.1 eV, so beside a steep edge they take in its tail.", "The rest of the states lies in shells that aren't named, such as most elements' outer s, or in no orbital, as between the atoms. Most metals' empty p shells aren't projected on, so their neighbours' counts and shares take in part of that weight.", "The empty d shells of Ba and Sr are projected on for the shares, and not for the counts.", "The d shells of Ba and Sr are wide enough to take in part of the neighbours' states, so their weight at the Fermi level can be too high.", "These states are calculated without spin–orbit coupling, which would split Ba 5p and Sb 5p.", "The remaining notes are on the crystal's structure and ground state.", "r²SCAN can give a metal moments that are too large, or that the real one lacks, and can choose the wrong order."], "caution": "The crystal's structure or ground state is in some doubt; see the notes after the results.", "values": {"filled_shells": {"Ba 5p": {"electrons_per_atom": 5.9, "centre_eV": -10.65, "lower_mark_eV": -10.8, "upper_mark_eV": -10.4}, "Sb 5s": {"electrons_per_atom": 0.6, "centre_eV": -6.75, "lower_mark_eV": -7.9, "upper_mark_eV": -6.6}, "Sb 5p": {"electrons_per_atom": 1.0, "centre_eV": -3.62, "lower_mark_eV": -3.9, "upper_mark_eV": -3.3}, "O 2p": {"electrons_per_atom": 5.2, "centre_eV": -1.47, "lower_mark_eV": -4.0, "upper_mark_eV": -0.4}}, "states_at_the_fermi_level_per_eV_per_atom": 0.58, "mean_states_per_eV_per_atom_in_ranges_from_the_fermi_level": {"−1.5 to 0 eV": 1.35, "−0.3 to 0 eV": 0.62, "0 to 0.3 eV": 0.34, "0 to 1.5 eV": 0.068}, "shares_at_the_fermi_level_percent": {"O 2p": 95, "Ba 5d": 3, "Sr 4d": 1, "the rest": 2}, "states_at_the_fermi_level_per_eV_per_atom_of_its_element": {"Ba 5d": 0.078, "Sr 4d": 0.036, "Sb 5s": 0.0, "Sb 5p": 0.005, "O 2p": 0.92}}, "structure": {"cell": {"a": 6.194, "c": 14.769}, "sites": [["Ba", "6c", 0, 0, 0.2535], ["Sr", "3a", 0, 0, 0], ["Sb", "3b", 0, 0, 0.5], ["O", "18f", 0.0388, 0.4586, 0.244]], "relaxed_in": "r²SCAN", "starting_structure": "a calculated one from the Alexandria database"}, "ground_state": {"method": "r²SCAN", "program": "our DFT code", "energy_above_hull_meV_per_atom": 46, "magnetic_order": "ferromagnetic", "kind_of_order_is_decided_in_this_method": false}, "notes_on_the_results": {"notes": ["Within 1.5 eV of the Fermi level the density of states, per eV and atom and averaged over about 0.1 eV, is highest (1.87) at −1.10 eV. It stays above half of that from −1.48 to −0.33 eV. Within 1.5 eV of the Fermi level it is lowest (0.000) at the upper end of that range.", "The remaining notes are on the crystal's structure and ground state.", "The crystal's carriers and moments are those of holes in its anions' p bands. A functional without exact exchange spreads such holes too far, and so can a hybrid on the same symmetric structure. A real crystal would probably trap them, on single anions or in bonds between two, and not be a magnetic metal."]}, "run_times": {"this_property": ["Our DFT code, r²SCAN single point with density of states, 2 runs (10 atoms, 7×7×7 k-mesh, 13×13×13 k-mesh for the density of states, spin-polarised): 49 to 70 s each on 16 vCPUs (AMD EPYC).", "Of these, the runs added for the analysis of the shells (methods run: r²SCAN) used 13 vCPU-minutes.", "Of these, the runs added for the analysis of the Fermi level (methods run: r²SCAN) used 19 vCPU-minutes.", "A calculation may also rest on runs that weren't added for it."]}}